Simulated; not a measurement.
{"formula": "YCuAl11", "space_group": "C2/m", "property": "Bader charges", "method": {"name": "r²SCAN, with Bader's analysis of the density", "program": "our DFT code", "known_error": "In our tests on over 100 crystals, our DFT code's and VASP's mean charges of an element differed by 0.01 e in the median, and by about 0.3 e at most, in perchlorates, where our DFT code's match a calculation with all the electrons."}, "notes": ["Sites are numbered by element in the order of the structure's list, and are given only where an element's atoms differ by 0.05 e or more.", "A Bader charge is not an oxidation state: in a salt it's usually smaller, and in an alloy it also counts how the atoms share the space.", "Our own script averages the atoms' charges, and gives any maximum of the density on a bond between two like atoms of a non-metal or metalloid to those atoms.", "Electrons between the atoms, as in an electride, count as an atom's unless the density has a maximum there."], "values": {"mean_charges_e": {"Y": 1.57, "Cu": -1.58, "Al": 0.0}, "charges_of_unlike_sites_e": {"Al1": -0.05, "Al2": -0.22, "Al3": -0.03, "Al4": 0.16}, "mean_basin_volumes_Å3": {"Y": 16.7, "Cu": 19.9, "Al": 16.5}}, "structure": {"cell": {"a": 5.195, "b": 12.693, "c": 7.014, "beta": 109.56}, "sites": [["Y", "2a", 0, 0, 0], ["Cu", "2d", 0, 0.5, 0.5], ["Al", "2c", 0, 0, 0.5], ["Al", "4e", 0.25, 0.25, 0], ["Al", "8j", 0.1046, 0.3922, 0.2256], ["Al", "8j", 0.1717, 0.1762, 0.355]], "relaxed_in": "r²SCAN", "starting_structure": "a calculated one from the Alexandria database"}, "ground_state": {"method": "r²SCAN", "program": "our DFT code", "energy_above_hull_meV_per_atom": 73, "magnetic_order": "none"}, "run_times": {"this_property": ["Our DFT code, r²SCAN single point with Bader charges (13 atoms, 450 k-points): 14 s on 16 vCPUs (AMD EPYC)."]}}